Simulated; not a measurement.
{"series": "Ions by the loss of F from ReOₙF2, in the gas", "what_changes": "the number of O ligands, n", "about": "These values are gathered from the members' own records, and the series may have further members that aren't given here. A pair of members is compared in the methods that have both. The methods disagree on it if two put it in opposite orders, each by more than any stated margin, and it's otherwise too close to tell if one is within that margin. Signs are counted likewise. A percentage is null where the mean size is within the margin. Agreement between methods doesn't show that they're right.", "quantities": [{"quantity": "the threshold at 0 K of dissociative attachment, with the electron on what is lost, in eV", "methods_and_checks": ["A threshold is the least energy that an electron has to bring for the parts at rest, with no barrier or resonance calculated, and a negative one means that the step gives out energy. Single points in PySCF, in a triple-zeta basis with diffuse functions (quadruple zeta for CCSD(T)), on ωB97X-D3(BJ) structures, with a shared spin–orbit shift and, unless the value is vertical, zero-point energy. A member may never have been made. Each ion has the lowest form that any start reached. Other isomers weren't searched for, and may lie lower. Thresholds of attachment aren't checked against measurements."], "members": [{"member": "e⁻ + ReF2 → ReF + F⁻", "note": "The methods disagree on the spin of ReF: the septet is lower in r²SCAN-D4, by up to 0.07 eV. The relaxed ReF is taken as the quintet in every method.", "ωB97M-V": 1.78, "PBE0-D3(BJ)": 2.23, "r²SCAN-D4": 2.39, "B2GP-PLYP-D3(BJ)": 1.94, "CCSD(T)": 1.99}, {"member": "e⁻ + ReOF2 → ReOF + F⁻", "ωB97M-V": 2.11, "PBE0-D3(BJ)": 2.17, "r²SCAN-D4": 2.32, "B2GP-PLYP-D3(BJ)": 2.14, "CCSD(T)": 2.06}, {"member": "e⁻ + ReO2F2 → ReO2F + F⁻", "ωB97M-V": 0.85, "PBE0-D3(BJ)": 1.05, "r²SCAN-D4": 1.24, "B2GP-PLYP-D3(BJ)": 0.81, "CCSD(T)": 0.75}], "agreement": {"margin": 0.05, "all methods": {"on_each_member's_sign": {"agree": 3, "disagree": 0}, "on_each_pair's_order": {"agree": 2, "disagree": 1}}, "PBE0-D3(BJ) against ωB97M-V": {"on_each_member's_sign": {"agree": 3, "disagree": 0}, "on_each_pair's_order": {"agree": 2, "disagree": 1}, "mean_difference": 0.237, "mean_absolute_difference_as_percent_of_the_mean_size": 15.0, "mean_absolute_difference_in_changes_between_members_as_percent_of_their_mean_size": 31.0}, "r²SCAN-D4 against ωB97M-V": {"on_each_member's_sign": {"agree": 3, "disagree": 0}, "on_each_pair's_order": {"agree": 2, "disagree": 1}, "mean_difference": 0.403, "mean_absolute_difference_as_percent_of_the_mean_size": 25.5, "mean_absolute_difference_in_changes_between_members_as_percent_of_their_mean_size": 31.7}, "B2GP-PLYP-D3(BJ) against ωB97M-V": {"on_each_member's_sign": {"agree": 3, "disagree": 0}, "on_each_pair's_order": {"agree": 3, "disagree": 0}, "mean_difference": 0.05, "mean_absolute_difference_as_percent_of_the_mean_size": 4.9, "mean_absolute_difference_in_changes_between_members_as_percent_of_their_mean_size": 15.9}, "CCSD(T) against ωB97M-V": {"on_each_member's_sign": {"agree": 3, "disagree": 0}, "on_each_pair's_order": {"agree": 3, "disagree": 0}, "mean_difference": 0.02, "mean_absolute_difference_as_percent_of_the_mean_size": 7.6, "mean_absolute_difference_in_changes_between_members_as_percent_of_their_mean_size": 24.6}}}, {"quantity": "the threshold at 0 K of dissociative ionisation, in eV", "methods_and_checks": ["A threshold is the least energy that an electron has to bring for the parts at rest, with no barrier or resonance calculated, and a negative one means that the step gives out energy. Single points in PySCF, in a triple-zeta basis with diffuse functions (quadruple zeta for CCSD(T)), on ωB97X-D3(BJ) structures, with a shared spin–orbit shift and, unless the value is vertical, zero-point energy. A member may never have been made. Each ion has the lowest form that any start reached. Other isomers weren't searched for, and may lie lower. The check that follows covers only the members that are marked as within it. On 16 measured thresholds of dissociative ionisation (of halomethanes, three hydrides and three carbonyls), ωB97M-V is off by a mean of 0.25 eV (2.1%), which passes the limit of 3% that was set beforehand, as do its trends."], "members": [{"member": "e⁻ + ReF2 → ReF⁺ + F + 2 e⁻", "ωB97M-V": 13.55, "PBE0-D3(BJ)": 13.51, "r²SCAN-D4": 13.64, "B2GP-PLYP-D3(BJ)": 13.57, "CCSD(T)": 13.57}, {"member": "e⁻ + ReOF2 → ReOF⁺ + F + 2 e⁻", "ωB97M-V": 14.72, "PBE0-D3(BJ)": 14.46, "r²SCAN-D4": 14.64, "B2GP-PLYP-D3(BJ)": 14.7, "CCSD(T)": 14.52}, {"member": "e⁻ + ReO2F2 → ReO2F⁺ + F + 2 e⁻", "ωB97M-V": 14.47, "PBE0-D3(BJ)": 14.36, "r²SCAN-D4": 14.46, "B2GP-PLYP-D3(BJ)": 14.35, "CCSD(T)": 14.27}], "agreement": {"margin": 0.05, "all methods": {"on_each_member's_sign": {"agree": 3, "disagree": 0}, "on_each_pair's_order": {"agree": 3, "disagree": 0}}, "PBE0-D3(BJ) against ωB97M-V": {"on_each_member's_sign": {"agree": 3, "disagree": 0}, "on_each_pair's_order": {"agree": 3, "disagree": 0}, "mean_difference": -0.137, "mean_absolute_difference_as_percent_of_the_mean_size": 1.0, "mean_absolute_difference_in_changes_between_members_as_percent_of_their_mean_size": 18.8}, "r²SCAN-D4 against ωB97M-V": {"on_each_member's_sign": {"agree": 3, "disagree": 0}, "on_each_pair's_order": {"agree": 3, "disagree": 0}, "mean_difference": 0.0, "mean_absolute_difference_as_percent_of_the_mean_size": 0.4, "mean_absolute_difference_in_changes_between_members_as_percent_of_their_mean_size": 14.5}, "B2GP-PLYP-D3(BJ) against ωB97M-V": {"on_each_member's_sign": {"agree": 3, "disagree": 0}, "on_each_pair's_order": {"agree": 3, "disagree": 0}, "mean_difference": -0.04, "mean_absolute_difference_as_percent_of_the_mean_size": 0.4, "mean_absolute_difference_in_changes_between_members_as_percent_of_their_mean_size": 12.0}, "CCSD(T) against ωB97M-V": {"on_each_member's_sign": {"agree": 3, "disagree": 0}, "on_each_pair's_order": {"agree": 3, "disagree": 0}, "mean_difference": -0.127, "mean_absolute_difference_as_percent_of_the_mean_size": 1.0, "mean_absolute_difference_in_changes_between_members_as_percent_of_their_mean_size": 18.8}}}, {"quantity": "the threshold at 0 K of dissociative attachment, with the electron on what remains, in eV", "methods_and_checks": ["A threshold is the least energy that an electron has to bring for the parts at rest, with no barrier or resonance calculated, and a negative one means that the step gives out energy. Single points in PySCF, in a triple-zeta basis with diffuse functions (quadruple zeta for CCSD(T)), on ωB97X-D3(BJ) structures, with a shared spin–orbit shift and, unless the value is vertical, zero-point energy. A member may never have been made. Each ion has the lowest form that any start reached. Other isomers weren't searched for, and may lie lower. Thresholds of attachment aren't checked against measurements."], "members": [{"member": "e⁻ + ReF2 → ReF⁻ + F", "ωB97M-V": 3.96, "PBE0-D3(BJ)": 4.26, "r²SCAN-D4": 4.45, "B2GP-PLYP-D3(BJ)": 4.13, "CCSD(T)": 4.01}, {"member": "e⁻ + ReOF2 → ReOF⁻ + F", "ωB97M-V": 3.22, "PBE0-D3(BJ)": 3.25, "r²SCAN-D4": 3.53, "B2GP-PLYP-D3(BJ)": 3.21, "CCSD(T)": 3.08}, {"member": "e⁻ + ReO2F2 → ReO2F⁻ + F", "ωB97M-V": 1.93, "PBE0-D3(BJ)": 2.08, "r²SCAN-D4": 2.41, "B2GP-PLYP-D3(BJ)": 2.12, "CCSD(T)": 1.97}], "agreement": {"margin": 0.05, "all methods": {"on_each_member's_sign": {"agree": 3, "disagree": 0}, "on_each_pair's_order": {"agree": 3, "disagree": 0}}, "PBE0-D3(BJ) against ωB97M-V": {"on_each_member's_sign": {"agree": 3, "disagree": 0}, "on_each_pair's_order": {"agree": 3, "disagree": 0}, "mean_difference": 0.16, "mean_absolute_difference_as_percent_of_the_mean_size": 5.3, "mean_absolute_difference_in_changes_between_members_as_percent_of_their_mean_size": 13.3}, "r²SCAN-D4 against ωB97M-V": {"on_each_member's_sign": {"agree": 3, "disagree": 0}, "on_each_pair's_order": {"agree": 3, "disagree": 0}, "mean_difference": 0.427, "mean_absolute_difference_as_percent_of_the_mean_size": 14.1, "mean_absolute_difference_in_changes_between_members_as_percent_of_their_mean_size": 8.9}, "B2GP-PLYP-D3(BJ) against ωB97M-V": {"on_each_member's_sign": {"agree": 3, "disagree": 0}, "on_each_pair's_order": {"agree": 3, "disagree": 0}, "mean_difference": 0.117, "mean_absolute_difference_as_percent_of_the_mean_size": 4.1, "mean_absolute_difference_in_changes_between_members_as_percent_of_their_mean_size": 9.9}, "CCSD(T) against ωB97M-V": {"on_each_member's_sign": {"agree": 3, "disagree": 0}, "on_each_pair's_order": {"agree": 3, "disagree": 0}, "mean_difference": -0.0167, "mean_absolute_difference_as_percent_of_the_mean_size": 2.5, "mean_absolute_difference_in_changes_between_members_as_percent_of_their_mean_size": 9.4}}}]}